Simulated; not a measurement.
{"reaction": "InEt2(hmds) → InEt(hmds) + Et", "what": "Loss of Et from (bis(trimethylsilyl)amido)diethylindium (INCA-1) as a radical, in the gas", "ligands": {"Et": "ethyl", "hmds": "bis(trimethylsilyl)amido"}, "about": "Each species is calculated as one uncharged molecule in vacuum, in its lowest form found, whatever its form in a real solid, liquid or vapour. Molecules are chosen to fill series, and some have never been made.", "series": ["Loss of Et from InEt2Z as a radical, in the gas"], "method": {"program": "The DFT code, in Gaussian basis sets, with all electrons and scalar relativity (X2C).", "structures": "Shapes, conformers and spins were searched with the learned potential OrbMol-v2. The lowest few of each spin were then relaxed in PBE0-D3(BJ), which also gave the harmonic vibrations. That used x2c-TZVPPall on C and H, and the energies' basis on other atoms.", "energies": "Single points on those structures, each with a search for lower electronic states, in x2c-TZVPPall (quadruple zeta from K on) with added diffuse functions, and with no counterpoise correction. Open shells are unrestricted, and so is a singlet where that lowers it. Each species has the spin that is lowest in ωB97M-V, which is the main method. ωB97M(2) is a double hybrid.", "thermal_terms": "An ideal gas at 1 bar, of rigid rotors with PBE0-D3(BJ)'s unscaled harmonic vibrations. The entropy of modes under about 100 cm⁻¹ is damped by Grimme's formula. Only one conformer counts, so entropies and free energies of floppy molecules are rough. All the methods share these terms, and the spin–orbit shift.", "charges_and_bond_orders": "Intrinsic charges and spin populations come from the DFT code's own form of intrinsic atomic orbitals, and bond orders are Wiberg–Mayer indices in similar orbitals.", "spin_orbit_coupling": "Its shift is that of self-consistent two-component PBE0, in a triple-zeta basis with spin–orbit core potentials on heavy atoms. A light degenerate radical has its first-order lowering instead, and a free F, Cl or Br atom has its hydride's shift plus that lowering (an atom's from the DFT code's built-in PBE atom)."}, "check_against_measurements": "This reaction counts as unchecked, as the check had too few cases like it. On 36 measured main-group bond enthalpies (nearly all to H, halogens or alkyls, and none of them to Ga or In), ωB97M-V is off by a mean of 10 kJ/mol (3.1%), and passes the marks that were set beforehand.", "check_of_the_search": "Of 139 random reactions that were searched again, with 2.5 times the effort and other random starts, 0 of 263 species and 2 of 32 saddles came out over 4 kJ/mol lower. The largest fall in a barrier was 41 kJ/mol (13%). The reaction enthalpies moved by a mean of 0.1 kJ/mol (0.04%). That leaves out 1 whose repeat hadn't ended.", "products_less_reactants": {"enthalpy_at_298_K_kJ_per_mol": {"ωB97M-V": 245.5, "PBE0-D3(BJ)": 230.2, "r²SCAN-D4": 208.4, "ωB97M(2)": 245.9}, "agreement": "The 4 values agree on its sign. They span 38 kJ/mol, or 15% of ωB97M-V's.", "no_value": {"CCSD(T)": "A run failed, or lacked memory."}, "its_parts_kJ_per_mol": {"ωB97M-V electronic energy": 258.5, "spin–orbit shift": 0.1, "PBE0-D3(BJ) zero-point energy": -16.1, "heating to 298 K": 3.0}, "PBE0-D3(BJ)_entropy_at_298_K_J_per_mol_K": 197, "ωB97M-V_Gibbs_energy_at_1_bar_kJ_per_mol": {"298 K": 187, "500 K": 145, "700 K": 104}, "D3(BJ)_dispersion's_part_of_PBE0's_value_kJ_per_mol": 18.0}, "the_broken_bond_in_PBE0-D3(BJ)": {"ligand": "Et", "distances_Å": {"In–C": 2.164}, "bond_order": 0.83, "relaxed_force_constant_N_per_m": 182, "ligand's_intrinsic_charge_e": -0.27, "ligand's_Bader_charge_e": -0.35, "electronic_energy_to_part_the_unrelaxed_fragments_kJ_per_mol": 279, "their_relaxation_afterwards_kJ_per_mol": {"the rest": -3, "the ligand": -33}}, "ceilings_on_the_rate": {"method": "A rough ceiling, as no path was searched: the equilibrium constant, times the rate at which the two products would rejoin if every collision of hard spheres 5 Å across did so, and at most kT/h. A barrier to rejoining, a change of spin or the need to line up makes the real rate lower, perhaps by powers of ten. It's the forward rate alone, in the high-pressure limit, so a small molecule at a reactor's pressure can be far slower, and a surface far faster. The rates aren't checked against measurements, and an error of 10 kJ/mol changes one 8-fold at 300 °C. The methods share their entropies, whose error can be tenfold too, and isn't in the spread.", "200 °C": {"log10_of_the_rate_per_s": {"ωB97M-V": -6.8, "PBE0-D3(BJ)": -5.1, "r²SCAN-D4": -2.7, "ωB97M(2)": -6.8}, "spread_across_methods_in_powers_of_ten": 4.1, "in_ωB97M-V": {"set_by": "the products' parting", "ΔH_kJ_per_mol": 245, "log10_of_the_prefactor_of_exp(−ΔH/RT)_per_s": 20.2}}, "300 °C": {"log10_of_the_rate_per_s": {"ωB97M-V": -2.0, "PBE0-D3(BJ)": -0.7, "r²SCAN-D4": 1.3, "ωB97M(2)": -2.1}, "spread_across_methods_in_powers_of_ten": 3.4, "in_ωB97M-V": {"set_by": "the products' parting", "ΔH_kJ_per_mol": 244, "log10_of_the_prefactor_of_exp(−ΔH/RT)_per_s": 20.2}}, "400 °C": {"log10_of_the_rate_per_s": {"ωB97M-V": 1.3, "PBE0-D3(BJ)": 2.5, "r²SCAN-D4": 4.2, "ωB97M(2)": 1.3}, "spread_across_methods_in_powers_of_ten": 2.9, "in_ωB97M-V": {"set_by": "the products' parting", "ΔH_kJ_per_mol": 243, "log10_of_the_prefactor_of_exp(−ΔH/RT)_per_s": 20.2}}}, "species": [{"species": "InEt2(hmds)", "name": "(bis(trimethylsilyl)amido)diethylindium (INCA-1)", "formula": "C10H28InNSi2", "spin": "singlet", "starts_relaxed": {"by the learned potential": 40, "by DFT, until clearly higher": 2}, "in_PBE0-D3(BJ)": {"bonds_to_the_centre": [{"ligand": "Et", "count": 2, "distances_Å": {"In–C": 2.16}, "bond_order": 0.83, "relaxed_force_constant_N_per_m": 184, "ligand's_intrinsic_charge_e": -0.27}, {"ligand": "hmds", "count": 1, "distances_Å": {"In–N": 2.107}, "bond_order": 0.67, "relaxed_force_constant_N_per_m": 196, "ligand's_intrinsic_charge_e": -0.46}], "angles_degrees": {"C–In–C": [137], "C–In–N": [110, 112]}, "centre's_charge_e": {"intrinsic": 1.0, "Bader": 1.34}, "dipole_moment_D": 1.67, "highest_filled_level_eV": -6.2, "orbital_gap_eV": 5.56, "zero_point_energy_kJ_per_mol": 936.5, "entropy_at_298_K_J_per_mol_K": 705, "strongest_harmonic_infrared_bands_[cm⁻¹,km/mol]": [[832, 152], [847, 162], [894, 274], [1048, 512], [1269, 203]], "atoms_Å": "In 0.000 0.000 0.000; C 1.339 0.198 -2.787; C 0.634 1.075 -1.763; H 1.586 0.755 -3.695; H 2.272 -0.210 -2.394; H 0.726 -0.656 -3.080; H 1.269 1.906 -1.446; H -0.266 1.529 -2.188; C -0.403 -0.368 3.040; C -0.953 0.461 1.887; H -0.981 -0.221 3.957; H 0.632 -0.105 3.271; H -0.416 -1.436 2.811; H -0.877 1.530 2.091; H -2.016 0.248 1.736; C 2.798 -3.337 -1.270; Si 1.898 -2.606 0.205; C 2.870 -1.094 0.784; C 1.921 -3.879 1.584; N 0.316 -2.076 -0.167; Si -1.083 -2.994 -0.516; C -0.731 -4.420 -1.681; C -1.903 -3.687 1.025; C -2.326 -1.836 -1.341; H 3.827 -3.601 -1.014; H 2.825 -2.630 -2.103; H 2.299 -4.242 -1.623; H 3.899 -1.363 1.037; H 2.935 -0.322 0.009; H 2.434 -0.650 1.685; H 1.385 -4.785 1.288; H 2.943 -4.171 1.840; H 1.443 -3.490 2.486; H -0.053 -5.145 -1.223; H -1.651 -4.950 -1.940; H -0.268 -4.069 -2.606; H -2.189 -2.884 1.709; H -2.804 -4.255 0.780; H -1.224 -4.351 1.563; H -1.921 -1.400 -2.258; H -3.242 -2.369 -1.608; H -2.635 -1.020 -0.677"}}, {"species": "InEt(hmds)", "name": "(bis(trimethylsilyl)amido)(ethyl)indium", "formula": "C8H23InNSi2", "spin": "doublet", "⟨S²⟩_in_ωB97M-V": 0.758, "starts_relaxed": {"by the learned potential": 32, "by DFT, until clearly higher": 2}, "in_PBE0-D3(BJ)": {"bonds_to_the_centre": [{"ligand": "Et", "count": 1, "distances_Å": {"In–C": 2.242}, "bond_order": 0.82, "relaxed_force_constant_N_per_m": 108, "ligand's_intrinsic_charge_e": -0.21}, {"ligand": "hmds", "count": 1, "distances_Å": {"In–N": 2.115}, "bond_order": 0.75, "relaxed_force_constant_N_per_m": 184, "ligand's_intrinsic_charge_e": -0.42}], "angles_degrees": {"C–In–N": [111]}, "centre's_charge_e": {"intrinsic": 0.63, "Bader": 0.88}, "centre's_intrinsic_spin_population": 0.59, "dipole_moment_D": 1.21, "highest_filled_level_eV": -5.18, "orbital_gap_eV": 2.6, "zero_point_energy_kJ_per_mol": 764.6, "entropy_at_298_K_J_per_mol_K": 646, "strongest_harmonic_infrared_bands_[cm⁻¹,km/mol]": [[832, 152], [848, 149], [886, 360], [1023, 441], [1269, 237]], "atoms_Å": "In 0.000 0.000 0.000; C 1.738 2.566 -0.422; C 1.042 1.851 0.717; H 2.314 3.424 -0.057; H 2.429 1.911 -0.956; H 1.028 2.948 -1.158; H 0.293 2.464 1.217; H 1.738 1.480 1.473; C 1.001 -3.442 -2.331; Si 1.765 -1.744 -2.099; C 2.955 -1.435 -3.516; C 2.751 -1.775 -0.493; N 0.585 -0.504 -1.968; Si -0.285 0.262 -3.234; C 0.788 1.440 -4.226; C -1.670 1.278 -2.454; C -1.055 -0.967 -4.423; H 1.763 -4.225 -2.373; H 0.323 -3.675 -1.505; H 0.421 -3.487 -3.255; H 2.440 -1.455 -4.480; H 3.445 -0.464 -3.419; H 3.730 -2.206 -3.542; H 3.537 -2.534 -0.533; H 2.127 -2.027 0.373; H 3.233 -0.813 -0.299; H 0.195 1.967 -4.978; H 1.254 2.186 -3.579; H 1.586 0.906 -4.745; H -2.238 1.805 -3.224; H -2.380 0.651 -1.906; H -1.288 2.046 -1.772; H -1.638 -0.459 -5.195; H -0.287 -1.559 -4.927; H -1.716 -1.659 -3.897"}}, {"species": "Et", "name": "ethyl radical", "formula": "C2H5", "smiles": "[CH2]C", "spin": "doublet", "⟨S²⟩_in_ωB97M-V": 0.753}], "run_times": ["search over shapes, conformers and spins, with the learned potential OrbMol-v2, 3 runs (7 to 42 atoms): 14 to 532 s each on 4 vCPUs (AMD EPYC, Intel Xeon).", "PBE0-D3(BJ) relaxations and vibrations, in the DFT code, 2 runs (35 to 42 atoms): 519 to 819 s each on 16 vCPUs (AMD EPYC).", "single points in four functionals, with PBE0's charges and bond orders, in the DFT code, 2 runs (35 to 42 atoms): 273 to 365 s each on 16 vCPUs (AMD EPYC).", "PBE0-D3(BJ) relaxations and vibrations, in the DFT code (7 atoms): 20 s on 4 vCPUs (AMD EPYC).", "single points in four functionals, with PBE0's charges and bond orders, in the DFT code (7 atoms): 19 s on 4 vCPUs (AMD EPYC).", "PBE0 single points without and with spin–orbit coupling, in the DFT code, 2 runs (35 to 42 atoms): 49 to 209 s each on 16 vCPUs (AMD EPYC).", "CCSD(T) in a triple-zeta basis, and MP2 in a quadruple-zeta one, in the DFT code (42 atoms): 116 s on one H200.", "CCSD(T), not tried on CPUs once it had given no value on a GPU: 2 s on 4 vCPUs (AMD EPYC).", "PBE0 single points without and with spin–orbit coupling, in the DFT code (7 atoms): 6 s on 4 vCPUs (AMD EPYC).", "CCSD(T) in a triple-zeta basis, and MP2 in a quadruple-zeta one, in the DFT code (7 atoms): 9 s on 4 vCPUs (AMD EPYC).", "PBE0-D3(BJ) single points of the two unrelaxed fragments, in the DFT code (35 atoms): 20 s on 16 vCPUs (AMD EPYC)."]}